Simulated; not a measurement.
{"formula": "CaBiO2At", "space_group": "I4mm", "property": "relaxed structure and formation energy", "method": {"name": "r²SCAN", "program": "dft", "known_error": "On oxides and halides in our tests, it missed measured formation enthalpies by 0.07 eV per atom and volumes by 1% on average."}, "notes": ["A learned potential took the relaxation's first steps, and DFT finished it. No distortion of lower symmetry was looked for, except any that an order of spins or orbitals brings, so the crystal may be unstable against one.", "The values with spin–orbit coupling rest on a further run, with no atom moved. All the others leave it out. In our tests on four compounds of Pb, formation energies lay 0.12 eV per atom below measured enthalpies on average without the coupling, and 0.03 below with it.", "The hull is built from a list of measured and predicted phases of these elements, in the same method. Most of those were relaxed by a learned potential and then loosely by DFT, which in a few left the potential's cell as it was.", "Our list of phases has no other structure of this formula, so none was compared.", "Nearly all the compounds of At from which the hull is built are copies of like elements' compounds, so a missing competing phase is likelier than usual.", "Spin–orbit coupling, left out unless a result names it, is strong in At. In our r²SCAN tests it raised four astatides' formation energies by 0.2 eV per At atom, lowered KAtF₄'s by as much, and narrowed the astatides' gaps by up to 0.9 eV.", "Astatine has no stable isotope, so this crystal is radioactive.", "Its two gaps alone don't show whether spin–orbit coupling has inverted the bands.", "The gap in r²SCAN is typically 20 to 30% too narrow, by our tests.", "With spin–orbit coupling a gap in r²SCAN is usually too narrow, unless the bands are inverted, so it needn't be nearer the real one than the gap without."], "values": {"formation_energy_eV_per_atom": -1.902, "energy_above_hull_meV_per_atom": 0, "band_gap_eV": 1.57, "gap_is_direct": false, "least_direct_gap_eV": 1.99, "density_g_per_cm3": 7.31, "volume_Å3_per_atom": 22.3, "magnetic_order": "none", "formation_energy_with_spin_orbit_eV_per_atom": -1.775, "band_gap_with_spin_orbit_eV": 0.83, "least_direct_gap_with_spin_orbit_eV": 0.9, "dimensions_of_bonding": 3, "is_polar": true, "nearest_neighbours_Å": {"Bi–O": 2.25, "Ca–O": 2.31, "Ca–At": 3.57}, "neighbours": {"Ca": "4 O at 2.31 Å, 4 Bi at 3.55 Å and 4 At at 3.57 Å [CaO₄At₄ square antiprism]", "Bi": "4 O at 2.25 Å, 4 Ca at 3.55 Å and 4 At at 3.85 Å [1 more At at 4.28 Å]", "O": "2 Bi at 2.25 Å and 2 Ca at 2.31 Å", "At": "4 Ca at 3.57 Å and 4 Bi at 3.85 Å"}, "lowest_mixture_of_other_formulas": [{"formula": "BiOAt", "space_group": "P4/nmm", "share_of_atoms": 0.6, "formation_energy_eV_per_atom": -0.939, "structure_is_by_analogy": true}, {"formula": "CaO", "space_group": "Fm-3m", "share_of_atoms": 0.4, "formation_energy_eV_per_atom": -3.219, "structure_is_from": "the Materials Project"}], "energy_above_that_mixture_meV_per_atom": -50}, "structure": {"cell": {"a": 4.027, "c": 13.749}, "sites": [["Ca", "2a", 0, 0, 0], ["Bi", "2a", 0, 0, 0.3453], ["O", "4b", 0, 0.5, 0.418], ["At", "2a", 0, 0, 0.6569]], "relaxed_in": "r²SCAN", "before_relaxation": {"source": "a guess, made by putting other elements into another crystal's structure, with its cell estimated from like compounds, by learned potentials and a fit to DFT's volumes", "space_group": "I4mm", "cell": {"a": 4.057, "c": 13.701}, "sites": [["Ca", "2a", 0, 0, 0], ["Bi", "2a", 0, 0, 0.3465], ["O", "4b", 0, 0.5, 0.4198], ["At", "2a", 0, 0, 0.6616]]}}, "notes_on_the_results": {"notes": ["Through its 4 O, Ca shares edges with 4 Bi, and corners with 4 Ca (Ca–O–Ca 121°). Through its 4 O, Bi shares edges with 4 Ca, and corners with 4 Bi (Bi–O–Bi 127°). That count leaves out At.", "The formation energy is relative to fcc Ca, rhombohedral Bi, O₂ molecules and solid At₂ (a calculated form, as the solid has never been made).", "The relaxed crystal is itself among the listed phases, one built by analogy with a form of CaBiO₂I.", "No moments survive from a start with parallel spins.", "The band gap is indirect, from the zone-boundary point k = (0.5, 0, 0.5) to the zone-boundary point k = (0, 0, 1). The least direct gap lies at the zone-boundary point k = (0, 0, 1). Here k is in the reciprocal axes of the conventional cell."]}, "run_times": {"relaxation_and_ground_state": ["The learned potential PET-MAD, first guess at the structure, which DFT may not use (5 atoms): 8 s on 4 vCPUs (AMD EPYC).", "r²SCAN single point, 2 runs (5 atoms): 4 s (75 k-points) and 21 s (100 k-points, spin-polarised) on 4 vCPUs (Intel Xeon).", "r²SCAN relaxation, 2 runs (5 atoms): 28 s (400 k-points, 2 steps) and 43 s (100 k-points, 12 steps) on 4 vCPUs (Intel Xeon).", "r²SCAN single point with band energies, 2 runs (5 atoms, 100 k-points): 5 s (bands at 10 k-points) and 10 s (bands at 61 k-points) on 4 vCPUs (Intel Xeon).", "r²SCAN+SOC single point with band energies (5 atoms, 75 k-points, bands at 9 k-points): 17 s on 4 vCPUs (Intel Xeon).", "r²SCAN+SOC single point with band energies (5 atoms, 75 k-points, with a search for the band edges over many further k-points): 31 s on 16 vCPUs (Intel Xeon).", "Together these used 17 vCPU-minutes."]}}